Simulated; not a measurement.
{"formula": "Hf2PdSi2", "space_group": "P4/mbm", "property": "Bader charges", "method": {"name": "r²SCAN, with Bader's analysis of the density", "program": "our DFT code", "known_error": "In our tests on over 100 crystals, our DFT code's and VASP's mean charges of an element differed by 0.01 e in the median, and by about 0.3 e at most, in perchlorates, where our DFT code's match a calculation with all the electrons."}, "notes": ["A Bader charge is not an oxidation state: in a salt it's usually smaller, and in an alloy it also counts how the atoms share the space.", "Our own script averages the atoms' charges, and gives any maximum of the density on a bond between two like atoms of a non-metal or metalloid to those atoms.", "Electrons between the atoms, as in an electride, count as an atom's unless the density has a maximum there.", "The values leave out spin–orbit coupling."], "values": {"mean_charges_e": {"Hf": 1.52, "Pd": -1.13, "Si": -0.95}, "mean_basin_volumes_Å3": {"Hf": 14.0, "Pd": 20.1, "Si": 17.0}}, "structure": {"cell": {"a": 6.405, "c": 4.003}, "sites": [["Hf", "4g", 0.1724, 0.6724, 0], ["Pd", "2b", 0, 0, 0.5], ["Si", "4h", 0.3708, 0.8708, 0.5]], "relaxed_in": "r²SCAN", "starting_structure": "a calculated one from the Alexandria database"}, "ground_state": {"method": "r²SCAN", "program": "our DFT code", "energy_above_hull_meV_per_atom": 53, "magnetic_order": "none"}, "run_times": {"this_property": ["Our DFT code, r²SCAN single point with Bader charges (10 atoms, 512 k-points): 43 s on 4 vCPUs (Intel Xeon)."]}}